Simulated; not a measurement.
{"formula": "C32H28CaO14PbS4", "space_group": "C2/m", "property": "one free layer's structure and bands, and the energy to peel it off the crystal", "method": {"name": "r²SCAN+rVV10, with HSE06 for the gap that is marked so", "program": "dft", "known_error": "In our tests its exfoliation energies lay within the wide scatter of measurements for three crystals and 35% under the one measurement for a fourth, the gaps of 11 monolayers were on average a fifth narrower than tunnelling spectra give on a substrate (which itself narrows them), and the ionisation energies of three dichalcogenides were within 0.15 eV of the usual values on a substrate, so that with the narrow gaps their affinities came out 0.4 to 0.6 eV too large, while wide-gap BN's ionisation energy was 1.5 eV too small. Those tests were all without HSE06."}, "notes": ["Energies are for each Å² that the layer has in the crystal.", "Here k is in the reciprocal vectors of the layer's cell.", "The layer's other figures leave out spin–orbit coupling.", "The shortest contact between the crystal's layers is H–O.", "The layer was relaxed with about 14 Å of vacuum between its images, keeping its symmetry, and wasn't tested for distortions or unstable vibrations. Its cell is converged to about 0.3% by its stress, with any steps made between relaxations in fixed cells.", "The space group and the ground state are the bulk crystal's, as are the sizes of the errors in the later notes, though their warnings about the method hold for the layer too.", "The remaining notes are on the crystal's structure and ground state.", "The gap in r²SCAN+rVV10 is typically 20 to 30% too narrow, by our tests."], "caution": "Some of these results are doubtful; see the notes after them.", "structure": {"free_layer": {"layer_group_in_its_standard_setting": "p112/m", "cell": {"a": 8.075, "b": 8.574, "gamma": 97.91}, "columns": ["element", "x", "y", "height_Å"], "atoms": [["Ca", 0.0, 0.0, 0.0], ["Pb", 0.5, 0.0, 0.0], ["H", 0.3414, 0.4867, -5.864], ["H", 0.6586, 0.5133, -5.864], ["H", 0.1447, 0.7416, -4.771], ["H", 0.8553, 0.2585, -4.771], ["H", 0.4672, 0.3442, -3.998], ["H", 0.5328, 0.6558, -3.998], ["H", 0.0217, 0.8776, -2.905], ["H", 0.9783, 0.1224, -2.905], ["H", 0.2148, 0.6229, -2.273], ["H", 0.7852, 0.3771, -2.273], ["H", 0.3599, 0.5266, -1.367], ["H", 0.6401, 0.4734, -1.367], ["H", 0.1399, 0.457, -1.217], ["H", 0.8601, 0.5431, -1.217], ["H", 0.1399, 0.457, 1.217], ["H", 0.8601, 0.5431, 1.217], ["H", 0.3599, 0.5266, 1.367], ["H", 0.6401, 0.4734, 1.367], ["H", 0.2148, 0.6229, 2.273], ["H", 0.7852, 0.3771, 2.273], ["H", 0.0217, 0.8776, 2.905], ["H", 0.9783, 0.1224, 2.905], ["H", 0.4672, 0.3442, 3.998], ["H", 0.5328, 0.6558, 3.998], ["H", 0.1447, 0.7416, 4.771], ["H", 0.8553, 0.2585, 4.771], ["H", 0.3414, 0.4867, 5.864], ["H", 0.6586, 0.5133, 5.864], ["C", 0.0929, 0.3813, -5.392], ["C", 0.9071, 0.6187, -5.392], ["C", 0.2651, 0.4059, -5.207], ["C", 0.7349, 0.5941, -5.207], ["C", 0.011, 0.7228, -4.591], ["C", 0.989, 0.2772, -4.591], ["C", 0.3337, 0.3272, -4.178], ["C", 0.6663, 0.6728, -4.178], ["C", 0.0584, 0.2006, -3.556], ["C", 0.9416, 0.7994, -3.556], ["C", 0.2308, 0.2266, -3.336], ["C", 0.7692, 0.7734, -3.336], ["C", 0.307, 0.1516, -2.177], ["C", 0.6931, 0.8484, -2.177], ["C", 0.2343, 0.5595, -1.356], ["C", 0.7657, 0.4405, -1.356], ["C", 0.2343, 0.5595, 1.356], ["C", 0.7657, 0.4405, 1.356], ["C", 0.307, 0.1516, 2.177], ["C", 0.6931, 0.8484, 2.177], ["C", 0.2308, 0.2266, 3.336], ["C", 0.7692, 0.7734, 3.336], ["C", 0.0584, 0.2006, 3.556], ["C", 0.9416, 0.7994, 3.556], ["C", 0.3337, 0.3272, 4.178], ["C", 0.6663, 0.6728, 4.178], ["C", 0.011, 0.7228, 4.591], ["C", 0.989, 0.2772, 4.591], ["C", 0.2651, 0.4059, 5.207], ["C", 0.7349, 0.5941, 5.207], ["C", 0.0929, 0.3813, 5.392], ["C", 0.9071, 0.6187, 5.392], ["O", 0.1325, 0.5961, -7.252], ["O", 0.8675, 0.4039, -7.252], ["O", 0.4568, 0.1979, -1.895], ["O", 0.5432, 0.8021, -1.895], ["O", 0.2154, 0.0448, -1.523], ["O", 0.7846, 0.9552, -1.523], ["O", 0.0446, 0.7331, 0.0], ["O", 0.9554, 0.2669, 0.0], ["O", 0.2154, 0.0448, 1.523], ["O", 0.7846, 0.9552, 1.523], ["O", 0.4568, 0.1979, 1.895], ["O", 0.5432, 0.8021, 1.895], ["O", 0.1325, 0.5961, 7.252], ["O", 0.8675, 0.4039, 7.252], ["S", 0.0, 0.5, -6.558], ["S", 0.2225, 0.6933, 0.0], ["S", 0.7775, 0.3067, 0.0], ["S", 0.0, 0.5, 6.558]], "relaxed_in": "r²SCAN+rVV10"}, "bulk_crystal": {"cell": {"a": 11.101, "b": 23.36, "c": 8.164, "beta": 128.5}, "sites": [["Ca", "2a", 0, 0, 0], ["Pb", "2c", 0, 0, 0.5], ["H", "8j", 0.042, 0.4426, 0.184], ["H", "8j", -0.0078, 0.2604, 0.8326], ["H", "8j", -0.0279, 0.4472, 0.3321], ["H", "8j", 0.1178, 0.1252, 0.1384], ["H", "8j", 0.1356, 0.4026, 0.4187], ["H", "8j", 0.1379, 0.3393, 0.0989], ["H", "8j", 0.245, 0.2966, 0.6063], ["C", "8j", 0.073, 0.442, 0.3395], ["C", "8j", 0.0783, 0.2857, 0.8423], ["C", "8j", 0.1119, 0.2745, 0.7074], ["C", "8j", 0.1547, 0.0896, 0.8521], ["C", "8j", 0.1581, 0.3293, 0.9881], ["C", "8j", 0.2009, 0.1504, 0.1412], ["C", "8j", 0.2216, 0.3057, 0.7142], ["C", "8j", 0.2329, 0.1383, 1.0043], ["O", "4i", 0.2621, 0, 0.3033], ["O", "8j", 0.0424, 0.0652, 0.829], ["O", "8j", 0.0977, 0.1939, 0.4704], ["O", "8j", 0.2048, 0.0751, 0.757], ["S", "4h", 0, 0.2249, 0.5], ["S", "4i", 0.2969, 0, 0.5154]], "relaxed_in": "r²SCAN+rVV10", "starting_structure": "a measured one from the Crystallography Open Database"}}, "values": {"exfoliation_energy_meV_per_Å2": 24.6, "exfoliation_energy_meV_per_atom": 22, "layer_band_gap_eV": 2.97, "layer_gap_is_direct": null, "layer_least_direct_gap_eV": 2.99, "layer_least_direct_gap_at": "k = (0.5, 0)", "layer_band_gap_hse06_eV": 3.93, "layer_band_gap_with_spin_orbit_eV": 2.95, "layer_ionisation_energy_eV": 7.42, "layer_electron_affinity_eV": 4.45, "layer_magnetic_order": "none", "layer_thickness_between_outermost_nuclei_Å": 14.5, "layer_strain_when_freed_percent": {"least": -2.3, "greatest": -1.0}, "layer_spacing_in_the_crystal_Å": 11.68, "shortest_contact_between_layers_Å": 2.2}, "ground_state": {"method": "r²SCAN+rVV10", "program": "dft", "energy_above_hull_meV_per_atom": 217, "magnetic_order": "none"}, "notes_on_the_results": {"notes": ["The layer's gap comes out indirect, with its valence top at k = (0.5, 0) and its conduction bottom at Γ, but by under 0.1 eV, too little for the method to settle.", "In HSE06, by the DFT code, at the same positions and without spin–orbit coupling, the layer's gap is 3.93 eV, direct or nearly so. The crystal's gap in HSE06 is 3.57 eV.", "In the DFT code's r²SCAN+rVV10, the layer's gap is 2.95 eV with spin–orbit coupling and 2.97 eV without."]}, "run_times": {"this_property": ["r²SCAN+rVV10 single point, 6 runs (80 atoms): from 13 s (6 k-points, cell with vacuum) to 19 s (9 k-points, cell with vacuum) on 16 vCPUs (AMD EPYC), summing to 99 s.", "r²SCAN+rVV10 relaxation in a fixed cell, 8 runs (80 atoms, 9 k-points, cell with vacuum): from 29 s (7 steps) to 47 s (11 steps) on 16 vCPUs (AMD EPYC), summing to 5.0 min.", "r²SCAN+rVV10 single point with band energies, 4 runs (80 atoms, 9 k-points, cell with vacuum): from 54 s (bands at 31 k-points) to 86 s (bands at 47 k-points) on 16 vCPUs (AMD EPYC), summing to 4.8 min.", "HSE06 single point with band energies, 2 runs (80 atoms): 32 s (12 k-points, bands at 3 k-points) and 59 s (4 k-points, bands at 2 k-points, cell with vacuum) on 32 vCPUs (AMD EPYC).", "r²SCAN+rVV10+SOC single point with band energies (80 atoms, 6 k-points, bands at 13 k-points, cell with vacuum): 56 s on 16 vCPUs (AMD EPYC).", "Together these used 4.1 vCPU-hours."]}}